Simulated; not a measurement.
{"formula": "K2NiTiS4", "space_group": "C2/c", "property": "band gap", "method": {"name": "HSE06, without phonons or spin–orbit coupling", "program": "dft", "known_error": "In our tests on 44 magnetic insulators of 3d metals, HSE06 missed the measured gap, mostly an edge of absorption, by 0.7 eV on average, and was usually too wide."}, "notes": ["Whether the gap is direct is judged in the zone of the magnetic cell, which is twice as large as the crystal's primitive cell and folds its bands.", "HSE06 can open a false gap in a magnetic chalcogenide, pnictide or intermetallic compound of V, Cr, Fe, Co or Ni that is really a metal, or make a real gap far too wide: in one of our tests three times the measured one.", "The remaining notes are on the crystal's structure and ground state.", "r²SCAN+rVV10 can choose the wrong magnetic order, or give one to a crystal that really has none."], "values": {"band_gap_eV": 2.41, "gap_type": "indirect", "least_direct_gap_eV": 2.48}, "structure": {"cell": {"a": 5.574, "b": 22.778, "c": 6.954, "beta": 113.32}, "sites": [["K", "4e", 0, 0.0529, 0.25], ["K", "4e", 0, 0.6957, 0.25], ["Ni", "4e", 0, 0.3695, 0.25], ["Ti", "4e", 0, 0.8753, 0.25], ["S", "8f", 0.1407, 0.1798, 0.5466], ["S", "8f", 0.1466, 0.4284, 0.0555]], "relaxed_in": "r²SCAN+rVV10", "starting_structure": "a calculated one from the Alexandria database"}, "ground_state": {"method": "r²SCAN+rVV10", "program": "dft", "energy_above_hull_meV_per_atom": 50, "band_gap_eV": 1.04, "magnetic_order": "antiferromagnetic"}, "notes_on_the_results": {"notes": ["The remaining notes are on the crystal's structure and ground state.", "The crystal's relaxation began in space group Fddd with 16 atoms in the primitive cell, and didn't keep that symmetry."]}, "run_times": {"this_property": ["HSE06 single point with band energies (32 atoms, 12 k-points, bands at 9 k-points, spin-polarised): 2.1 min on 32 vCPUs (Intel Xeon)."]}}